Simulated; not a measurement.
{"conductor": "Re (hcp)", "space_group": "P6_3/mmc (194)", "shape": "a free-standing (0001) film", "atoms_in_the_bare_cut's_repeat": "Re3", "nominal_thickness_nm_at_r²SCAN's_lattice": 0.67, "series": ["The (0001) films of Re (hcp)", "Conductors' bare films of about 0.7 nm in thickness"], "about": "The ballistic conductance counts the channels that are open along the current, with the atoms at rest. It's the most that this perfect periodic structure could pass, with ideal contacts, and isn't a resistivity: a real line conducts far less once it's longer than a mean free path, and roughness can scatter its surface's states most.", "method": "Plane-wave PAW DFT in VASP, in r²SCAN, PBEsol, RPBE and PBEsol+SOC, at 450 eV, with the datasets Re, about 15 Å of vacuum and no dipole correction. The structure is r²SCAN's, and in PBEsol and RPBE it's scaled evenly to that method's own bulk volume, without being relaxed again. PBEsol+SOC adds spin–orbit coupling to PBEsol's converged potential, without further self-consistency. The self-consistent run, which gives the work function, has a Gaussian smearing of 0.06 eV, and k-points that span 60 Å or more. In its fixed potential we took the bands and their slopes at 1266 k-points in r²SCAN, on a mesh that is 3 times as fine near the Fermi level. Our own script then continued each level linearly across its cell of that mesh, found the chemical potential at 300 K, and averaged the number of open channels over the electrons' energies. The bulk's values are calculated likewise, along the same direction. The nominal thickness is that of a layer that holds the conductor's atoms at the bulk's mean volume for an atom. The excess energy is at 0 K, over as much of the bulk crystal as its atoms make. 1 fΩ m² is 10⁻¹⁵ Ω m², and one quantum is 77.5 µS.", "structure_found_by": "It's a flat cut through the crystal. It keeps r²SCAN's bulk lattice along its plane, in the shortest repeat. PBEsol relaxed all its atoms, both as cut and from a shaken start with no symmetry. The shaken one ended no lower, to within 4 meV, so r²SCAN then relaxed the other. Longer repeats and other packings weren't searched, so it needn't be the lowest form, and a real film might reconstruct or break up. r²SCAN's relaxation has 0.1 eV of smearing, and k-points that span 40 Å or more. With those it also tried a start with parallel moments and one with mixed signs. No moment of 0.1 μB stayed that lowers the cell by 3 meV, so the final runs start with no spin.", "tests": "Our sums gave free electrons' exact conductance within 1% in one, two and three dimensions, but they can miscount at a node or a small gap, usually upwards, unless the mesh there is very fine. Several metals' bulk conductances are within about 1% of those that a second code, our DFT code, gave by another method, and CoSi's and CuAl2's within 3%. A finer mesh moved most tested bulks' by at most about 1%. In seven films, of Cu, Ru, Mo, NiAl, MoP, CoSi and NbAs, a cutoff of 600 eV, 5 Å more vacuum, denser k-points or a finer mesh for the bands moved r²SCAN's conductance by at most 1.1%, its excess energy by 0.4% and its work function by 0.03 eV (0.7%). ", "lab_check": "The conductance hasn't been checked against measurements. The work functions missed our check, on 24 clean faces of ten elements, in films of 1.5 nm or more, against Derry, Kern and Worth's recommended values (as arXiv:1902.07811 quotes them). On average r²SCAN's were 0.28 eV (5.9%) off, PBEsol's 0.20 eV (4.2%) and RPBE's 0.41 eV (8.7%), mostly too low, where our mark was 5%. Their changes between faces were 38 to 43% off, against a mark of 35%, though about 89% had the right sign.", "results": {"r²SCAN": {"ballistic_conductance_along": {"[11-20]": {"in_quanta_of_2e2_over_h_per_nm_of_width": 15.4, "per_area_of_the_cross_section_per_fOhm_m2": 1.78, "the_bulk's_per_fOhm_m2": 1.11, "over_the_bulk's": 1.6, "quanta_with_the_chemical_potential_shifted_by_eV": {"-0.2": 13.6, "-0.1": 14.6, "+0.1": 14.2, "+0.2": 12.7}, "conductivity_over_the_bulk's_if_all_states_had_one_lifetime": 1.61}, "[1-100]": {"in_quanta_of_2e2_over_h_per_nm_of_width": 15.6, "per_area_of_the_cross_section_per_fOhm_m2": 1.8, "the_bulk's_per_fOhm_m2": 1.11, "over_the_bulk's": 1.62, "quanta_with_the_chemical_potential_shifted_by_eV": {"-0.2": 13.8, "-0.1": 14.8, "+0.1": 14.4, "+0.2": 13.0}, "conductivity_over_the_bulk's_if_all_states_had_one_lifetime": 1.61}}, "density_of_states_at_the_chemical_potential_per_eV_and_atom_of_the_conductor": 1.26, "the_bulk's_density_of_states": 0.708, "work_function_eV": 5.1, "excess_energy_eV_per_atom": 0.83, "excess_energy_per_nominal_surface_J_m2": 3.03}, "PBEsol": {"lengths_scaled_by": 0.9967, "ballistic_conductance_along": {"[11-20]": {"in_quanta_of_2e2_over_h_per_nm_of_width": 15.9, "per_area_of_the_cross_section_per_fOhm_m2": 1.85, "the_bulk's_per_fOhm_m2": 1.16, "over_the_bulk's": 1.6, "quanta_with_the_chemical_potential_shifted_by_eV": {"-0.2": 14.3, "-0.1": 15.2, "+0.1": 14.5, "+0.2": 13.2}, "conductivity_over_the_bulk's_if_all_states_had_one_lifetime": 1.64}, "[1-100]": {"in_quanta_of_2e2_over_h_per_nm_of_width": 16.1, "per_area_of_the_cross_section_per_fOhm_m2": 1.87, "the_bulk's_per_fOhm_m2": 1.16, "over_the_bulk's": 1.62, "quanta_with_the_chemical_potential_shifted_by_eV": {"-0.2": 14.4, "-0.1": 15.4, "+0.1": 14.7, "+0.2": 13.4}, "conductivity_over_the_bulk's_if_all_states_had_one_lifetime": 1.64}}, "density_of_states_at_the_chemical_potential_per_eV_and_atom_of_the_conductor": 1.31, "the_bulk's_density_of_states": 0.742, "work_function_eV": 5.15, "excess_energy_eV_per_atom": 0.875, "excess_energy_per_nominal_surface_J_m2": 3.21}, "RPBE": {"lengths_scaled_by": 1.0086, "ballistic_conductance_along": {"[11-20]": {"in_quanta_of_2e2_over_h_per_nm_of_width": 15.5, "per_area_of_the_cross_section_per_fOhm_m2": 1.78, "the_bulk's_per_fOhm_m2": 1.1, "over_the_bulk's": 1.61, "quanta_with_the_chemical_potential_shifted_by_eV": {"-0.2": 13.7, "-0.1": 14.8, "+0.1": 14.1, "+0.2": 12.7}, "conductivity_over_the_bulk's_if_all_states_had_one_lifetime": 1.63}, "[1-100]": {"in_quanta_of_2e2_over_h_per_nm_of_width": 15.7, "per_area_of_the_cross_section_per_fOhm_m2": 1.8, "the_bulk's_per_fOhm_m2": 1.1, "over_the_bulk's": 1.63, "quanta_with_the_chemical_potential_shifted_by_eV": {"-0.2": 13.9, "-0.1": 15.0, "+0.1": 14.3, "+0.2": 13.0}, "conductivity_over_the_bulk's_if_all_states_had_one_lifetime": 1.63}}, "density_of_states_at_the_chemical_potential_per_eV_and_atom_of_the_conductor": 1.38, "the_bulk's_density_of_states": 0.775, "work_function_eV": 4.89, "excess_energy_eV_per_atom": 0.744, "excess_energy_per_nominal_surface_J_m2": 2.67}, "PBEsol+SOC": {"lengths_scaled_by": 0.9967, "ballistic_conductance_along": {"[11-20]": {"in_quanta_of_2e2_over_h_per_nm_of_width": 14.4, "per_area_of_the_cross_section_per_fOhm_m2": 1.68, "the_bulk's_per_fOhm_m2": 0.973, "over_the_bulk's": 1.72, "quanta_with_the_chemical_potential_shifted_by_eV": {"-0.2": 13.1, "-0.1": 14.1, "+0.1": 14.0, "+0.2": 12.9}, "conductivity_over_the_bulk's_if_all_states_had_one_lifetime": 1.75}, "[1-100]": {"in_quanta_of_2e2_over_h_per_nm_of_width": 14.6, "per_area_of_the_cross_section_per_fOhm_m2": 1.69, "the_bulk's_per_fOhm_m2": 0.974, "over_the_bulk's": 1.74, "quanta_with_the_chemical_potential_shifted_by_eV": {"-0.2": 13.1, "-0.1": 14.1, "+0.1": 14.2, "+0.2": 13.1}, "conductivity_over_the_bulk's_if_all_states_had_one_lifetime": 1.75}}, "density_of_states_at_the_chemical_potential_per_eV_and_atom_of_the_conductor": 1.14, "the_bulk's_density_of_states": 0.667}}, "agreement_on_the_conductance_per_area": {"[11-20]": {"range_across_methods_as_percent_of_their_mean": 10, "it_is": "above the bulk's in every method"}, "[1-100]": {"range_across_methods_as_percent_of_their_mean": 10, "it_is": "above the bulk's in every method"}}, "inside_the_film": {"about": "In r²SCAN. The shares of the conductance along [11-20] weigh each state by its projections on the atoms' spheres, which favour d orbitals.", "layers": 3, "spacings_of_the_top_layers_in_the_bulk_and_here_A": [[2.231, 2.157], [2.231, 2.157]], "percent_of_the_conductance_by_layer_from_the_top": [["Re", 38.6], ["Re", 22.8], ["Re", 38.6]]}, "structure_in_r²SCAN": {"repeat_A": [[2.7583, 0.0, 0.0], [1.3791, 2.3887, 0.0]], "currents'_directions": {"[11-20]": [1.0, 0.0, 0.0], "[1-100]": [0.0, -1.0, 0.0]}, "atoms_A": [["Re", 1.379, 0.796, 7.593], ["Re", 2.758, 1.592, 9.75], ["Re", 1.379, 0.796, 11.907]]}, "run_times": ["r²SCAN relaxation of a bulk crystal, in VASP, 2 runs (2 atoms): 23 to 32 s each on 16 vCPUs (AMD EPYC).", "r²SCAN bands of a bulk crystal, in VASP (2 atoms): 216 s on 16 vCPUs (AMD EPYC).", "PBEsol relaxation of a bulk crystal, in VASP, 2 runs (2 atoms): 10 to 29 s each on 16 vCPUs (AMD EPYC).", "PBEsol bands of a bulk crystal, in VASP (2 atoms): 91 s on 16 vCPUs (Intel Xeon).", "RPBE relaxation of a bulk crystal, in VASP, 2 runs (2 atoms): 10 to 31 s each on 16 vCPUs (AMD EPYC, Intel Xeon).", "RPBE bands of a bulk crystal, in VASP (2 atoms): 67 s on 16 vCPUs (AMD EPYC).", "PBEsol bands with spin–orbit coupling of a bulk crystal, in VASP (2 atoms): 320 s on 16 vCPUs (Intel Xeon).", "PBEsol relaxation of a film, in VASP, 2 runs (3 atoms): 28 to 78 s each on 16 vCPUs (AMD EPYC, Intel Xeon).", "r²SCAN relaxation of a film, in VASP (3 atoms): 67 s on 16 vCPUs (AMD EPYC).", "r²SCAN single point of a film, in VASP, 2 runs (3 atoms): 102 to 303 s each on 16 vCPUs (Intel Xeon).", "r²SCAN bands of a film, in VASP (3 atoms): 534 s on 16 vCPUs (AMD EPYC).", "r²SCAN single point of a bulk crystal, in VASP (2 atoms): 23 s on 16 vCPUs (Intel Xeon).", "PBEsol bands of a film, in VASP (3 atoms): 641 s on 16 vCPUs (AMD EPYC).", "PBEsol single point of a bulk crystal, in VASP (2 atoms): 15 s on 16 vCPUs (Intel Xeon).", "RPBE bands of a film, in VASP (3 atoms): 399 s on 16 vCPUs (Intel Xeon).", "RPBE single point of a bulk crystal, in VASP (2 atoms): 13 s on 16 vCPUs (AMD EPYC).", "PBEsol bands with spin–orbit coupling of a film, in VASP (3 atoms): 2,038 s on 16 vCPUs (AMD EPYC)."]}